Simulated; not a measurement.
{"material": "La3Ni4Ga2", "space_group": "C2/m (12)", "method": "Plane-wave PAW DFT in our DFT code, on a perfect, fully ordered crystal, which may really be disordered, or stable only at another pressure or temperature. The main method, r²SCAN, relaxed it at 0 K within its space group, and searched its primitive cell for a lower electronic or magnetic state. Its Fermi surface is in r²SCAN, PBEsol, LAK (the meta-GGA of Lebeda, Aschebrock and Kümmel), HSE06 and r²SCAN with spin–orbit coupling, all from that structure and any moments, with no further search. Spin–orbit coupling is left out unless it's named. The interpolated bands were cut into sheets at a row of energies, for a thermal mean at 295 K, and Chambers's formula was summed over the electrons' semiclassical orbits on them, without magnetic breakdown. Except in any section on phonons, the scattering isn't calculated. Every state is assumed to have either the same mean free path λ or the same relaxation time, whose size then cancels from the weak-field Hall coefficient. In r²SCAN, PBEsol, LAK, HSE06 and r²SCAN with spin–orbit coupling the sheets are the program's coarser ones, since the run with the usual ones failed. The Hall tensors for assumed scattering in r²SCAN, PBEsol, LAK, HSE06 and r²SCAN with spin–orbit coupling, at 295 K, and any bands' parts of them, come instead from further runs, in which our own code summed the weak-field limit of Chambers's formula over the sheets' triangles, with no orbits. Those sheets were cut at the usual accuracy, though in PBEsol, HSE06 and r²SCAN with spin–orbit coupling without the program's optional refinement.", "definitions": "The Hall tensor R is that of E = (R B) × J, and is negative for electrons. Its mean is a third of its trace. The Hall density is 1/|eR|, from that mean, and counts the carriers only for a single round pocket. ρλ is the resistivity times an equal path, and its mean is that of the mean conductivity. The Hall mobility is the size of the mean R over the mean resistivity, so in an anisotropic metal it mixes directions. It's left out where the anisotropy is extreme, or puts it above the mobility for every choice of axes. The ballistic conductance is per area of the named plane. x lies along a, y in the plane of a and b, and z at right angles to both.", "tests": "Our tests, as shares of a Hall tensor's largest component (or of 0.5e-10 m³/C, if that is more), for assumed scattering: in the main method, finer meshes and sheets moved about 4,000 metals' tensors at 0 K by a median 0.3%, about one in 100 by over 10%, and the worst by 56%. Our own sum over the triangles stands in for the orbits where the usual sheets failed, where ρλ differs over tenfold between directions, or where the tensors at 0 and 295 K lie very far apart. In PBEsol, VASP with BoltzTraP2 repeated 131 cells of up to 8 atoms within a median 2.5% for equal paths and 5% for equal times, though a tenth were over about 20% off, and the worst 73%. The finer settings moved the mean transverse magnetoresistance at 100 T nm by a median 0.3% of itself and up to 20%, where it's over 0.001%. HSE06's k-mesh is twice as coarse as the others', and neither it nor the phonons' meshes were tested.", "lab_check": "Our Hall coefficients missed their lab check, which was fixed beforehand for equal paths. In 15 nonmagnetic compounds at room temperature, two of them silicides and none an aluminide, the main method's differed from the measured ones by a median 59%, with one sign wrong, and 5 of 14 elements' signs were wrong too. For equal times the compounds' differed by 57%, with no sign wrong. With the phonons' own scattering they differed by 39%, with no sign wrong, in the 14 that gave a value. Most of the measurements are of films or were read off figures, and three doubtful ones were left out. Other studies of three of our worst misses, which we looked for only afterwards, differ from those used by up to tenfold and lie nearer to ours, so these figures may overstate our errors up to twofold.", "doubts": ["Some of these results are doubtful; see the notes after them."], "with_the_phonons'_scattering": "Its phonons weren't calculated, so its stability is unchecked too.", "Hall_coefficient_at_295_K_for_assumed_scattering_1e-10_m3_C": {"r²SCAN": {"equal_mean_free_paths": {"xx": -0.444, "xz": 0.005, "yy": 2.61, "zx": -0.483, "zz": 2.8, "mean": 1.66}, "equal_relaxation_times": {"xx": -1.02, "xz": -0.116, "yy": 1.31, "zx": -0.929, "zz": 4.0, "mean": 1.43}}, "PBEsol": {"equal_mean_free_paths": {"xx": -0.407, "xz": -0.07, "yy": 1.93, "zx": -0.512, "zz": 2.72, "mean": 1.41}, "equal_relaxation_times": {"xx": -0.907, "xz": -0.333, "yy": 0.742, "zx": -1.05, "zz": 3.59, "mean": 1.14}}, "LAK": {"equal_mean_free_paths": {"xx": -0.625, "xz": 0.318, "yy": 3.24, "zx": -0.188, "zz": 3.52, "mean": 2.04}, "equal_relaxation_times": {"xx": -1.21, "xz": 0.136, "yy": 2.22, "zx": -0.557, "zz": 4.18, "mean": 1.73}}, "HSE06": {"equal_mean_free_paths": {"xx": 1.15, "xz": 0.73, "yy": 1.52, "zx": 0.15, "zz": 4.03, "mean": 2.23}, "equal_relaxation_times": {"xx": 0.292, "xz": 0.604, "yy": 0.565, "zx": -0.277, "zz": 4.87, "mean": 1.91}}, "r²SCAN with spin–orbit coupling": {"equal_mean_free_paths": {"xx": -0.433, "xz": 0.162, "yy": 2.53, "zx": -0.243, "zz": 2.62, "mean": 1.57}, "equal_relaxation_times": {"xx": -1.13, "xz": 0.101, "yy": 1.34, "zx": -0.664, "zz": 3.85, "mean": 1.35}}}, "its_mean_for_equal_paths": {"sign": "All 5 methods with a value have it positive, though they share that assumption.", "range_across_methods_1e-10_m3_C": 0.82, "as_percent_of_their_mean_size": 46.0}, "from_that_mean": {"r²SCAN": {"sign": "as of holes", "Hall_density_1e22_per_cm3": 3.77, "Hall_density_per_atom": 0.737, "Hall_mobility_for_each_nm_of_path_cm2_V_s": 0.91}, "PBEsol": {"sign": "as of holes", "Hall_density_1e22_per_cm3": 4.41, "Hall_density_per_atom": 0.863, "Hall_mobility_for_each_nm_of_path_cm2_V_s": 0.806}, "LAK": {"sign": "as of holes", "Hall_density_1e22_per_cm3": 3.05, "Hall_density_per_atom": 0.597, "Hall_mobility_for_each_nm_of_path_cm2_V_s": 1.06}, "HSE06": {"sign": "as of holes", "Hall_density_1e22_per_cm3": 2.8, "Hall_density_per_atom": 0.547, "Hall_mobility_for_each_nm_of_path_cm2_V_s": 1.11}, "r²SCAN with spin–orbit coupling": {"sign": "as of holes", "Hall_density_1e22_per_cm3": 3.97, "Hall_density_per_atom": 0.777, "Hall_mobility_for_each_nm_of_path_cm2_V_s": 0.844}}, "by_band_in_r²SCAN_for_equal_paths": {"about": "The bands near the Fermi level, upwards in energy, but for those with next to no part. Two that a screw axis sticks together on a face of the zone count as one.", "bands": [{"percent_of_the_conductivity": 0.6, "part_of_the_mean_Hall_coefficient_1e-10_m3_C": 0.34}, {"percent_of_the_conductivity": 23.1, "part_of_the_mean_Hall_coefficient_1e-10_m3_C": 3.85}, {"percent_of_the_conductivity": 59.3, "part_of_the_mean_Hall_coefficient_1e-10_m3_C": 0.353}, {"percent_of_the_conductivity": 16.9, "part_of_the_mean_Hall_coefficient_1e-10_m3_C": -2.88}, {"percent_of_the_conductivity": 0.0, "part_of_the_mean_Hall_coefficient_1e-10_m3_C": -0.008}]}, "magnetoresistance": {"about": "The rise of the resistivity in a field, in % and to no finer than 0.001, for equal paths. It depends only on the field times the path. A mean is over fields and currents along x, y and z. These values have no lab check.", "transverse_mean": {"r²SCAN": {"100 T nm": 3.0, "1000 T nm": 71.0}, "PBEsol": {"100 T nm": 3.0, "1000 T nm": 69.0}, "LAK": {"100 T nm": 3.1, "1000 T nm": 72.0}, "HSE06": {"100 T nm": 3.3, "1000 T nm": 76.0}, "r²SCAN with spin–orbit coupling": {"100 T nm": 2.7, "1000 T nm": 69.0}}, "longitudinal_mean": {"r²SCAN": {"100 T nm": 1.6, "1000 T nm": 30.0}, "PBEsol": {"100 T nm": 1.6, "1000 T nm": 31.0}, "LAK": {"100 T nm": 1.6, "1000 T nm": 28.0}, "HSE06": {"100 T nm": 1.6, "1000 T nm": 26.0}, "r²SCAN with spin–orbit coupling": {"100 T nm": 1.4, "1000 T nm": 29.0}}, "in_r²SCAN_at_100_T_nm": {"field along x": {"current along x": 2.1, "current along y": 3.1, "current along z": 3.0}, "field along y": {"current along x": 3.4, "current along y": 1.0, "current along z": 1.9}, "field along z": {"current along x": 3.6, "current along y": 3.0, "current along z": 1.6}}}, "Fermi_surface": {"r²SCAN": {"rho_lambda_1e-16_ohm_m2": {"xx": 24.1, "xz": -2.91, "yy": 14.4, "zx": -2.91, "zz": 19.2, "mean": 18.2}, "mean_speed_1e5_m_s": 3.02, "ballistic_conductance_1e15_S_m2": {"(001)": 0.4, "(100)": 0.353, "(010)": 0.465, "(110)": 0.462, "(101)": 0.403, "(011)": 0.456, "(111)": 0.456}}, "PBEsol": {"rho_lambda_1e-16_ohm_m2": {"xx": 22.4, "xz": -2.56, "yy": 14.0, "zx": -2.56, "zz": 18.9, "mean": 17.5}, "mean_speed_1e5_m_s": 2.94, "ballistic_conductance_1e15_S_m2": {"(001)": 0.41, "(100)": 0.375, "(010)": 0.48, "(110)": 0.477, "(101)": 0.416, "(011)": 0.471, "(111)": 0.469}}, "LAK": {"rho_lambda_1e-16_ohm_m2": {"xx": 26.2, "xz": -2.94, "yy": 14.9, "zx": -2.94, "zz": 20.7, "mean": 19.3}, "mean_speed_1e5_m_s": 2.99, "ballistic_conductance_1e15_S_m2": {"(001)": 0.371, "(100)": 0.325, "(010)": 0.443, "(110)": 0.439, "(101)": 0.372, "(011)": 0.433, "(111)": 0.432}}, "HSE06": {"rho_lambda_1e-16_ohm_m2": {"xx": 23.3, "xz": -4.48, "yy": 16.0, "zx": -4.48, "zz": 24.6, "mean": 20.1}, "mean_speed_1e5_m_s": 3.86, "ballistic_conductance_1e15_S_m2": {"(001)": 0.335, "(100)": 0.348, "(010)": 0.414, "(110)": 0.419, "(101)": 0.365, "(011)": 0.404, "(111)": 0.411}}, "r²SCAN with spin–orbit coupling": {"rho_lambda_1e-16_ohm_m2": {"xx": 24.9, "xz": -2.87, "yy": 14.7, "zx": -2.87, "zz": 19.5, "mean": 18.6}, "mean_speed_1e5_m_s": 2.98, "ballistic_conductance_1e15_S_m2": {"(001)": 0.393, "(100)": 0.343, "(010)": 0.454, "(110)": 0.451, "(101)": 0.394, "(011)": 0.446, "(111)": 0.446}}}, "at_0_K": {"Hall_coefficient_1e-10_m3_C": {"r²SCAN": {"equal_mean_free_paths": {"xx": -0.421, "xz": -0.549, "yy": 2.15, "zx": -1.25, "zz": 2.18, "mean": 1.3}, "equal_relaxation_times": {"xx": -1.38, "xz": -0.832, "yy": 0.927, "zx": -2.26, "zz": 4.69, "mean": 1.41}}}, "largest_change_of_a_component_with_finer_meshes_and_sheets_in_r²SCAN": {"equal_mean_free_paths": {"1e-10_m3_C": 0.008, "percent_of_the_largest_component": 0.4}, "equal_relaxation_times": {"1e-10_m3_C": 0.01, "percent_of_the_largest_component": 0.2}}}, "copper_calculated_likewise": {"Hall_coefficient_at_295_K_1e-10_m3_C": {"with_the_phonons'_scattering": {"r²SCAN": -0.399, "PBEsol": -0.389, "RPBE": -0.477}, "equal_mean_free_paths": {"r²SCAN": -0.357, "PBEsol": -0.358, "LAK": -0.35, "HSE06": -0.375}, "equal_relaxation_times": {"r²SCAN": -0.452, "PBEsol": -0.453, "LAK": -0.444, "HSE06": -0.472}}, "transverse_magnetoresistance_at_100_T_nm_percent": {"r²SCAN": 0.027, "PBEsol": 0.027, "LAK": 0.027, "HSE06": 0.028}}, "structure_in_r²SCAN": {"conventional_cell": {"lengths_A": [10.3097, 4.2219, 8.1744], "angles_deg": [90.0, 98.35, 90.0]}, "primitive_vectors_A": [[5.1548, -2.111, 0.0], [5.1548, 2.111, 0.0], [-1.1873, 0.0, 8.0877]], "fractional_sites": [["La", 0.0, 0.0, 0.0], ["La", 0.3765, 0.3765, 0.6195], ["La", 0.6235, 0.6235, 0.3805], ["Ni", 0.0848, 0.0848, 0.6408], ["Ni", 0.9152, 0.9152, 0.3592], ["Ni", 0.2558, 0.2558, 0.9121], ["Ni", 0.7442, 0.7442, 0.0879], ["Ga", 0.3245, 0.3245, 0.2103], ["Ga", 0.6755, 0.6755, 0.7897]]}, "notes_on_the_results": {"doubts": ["In HSE06 the program warned of a possible lower state, with a gap or unpaired spins, though true metals can get that warning too. None was searched for.", "In r²SCAN its bands' parts of the mean Hall coefficient for equal paths nearly cancel, so unequal scattering could change even its sign."]}, "run_times": ["r²SCAN relaxation of the crystal, with a search for lower electronic states, in our DFT code (9 atoms): 384 s on 32 vCPUs (AMD EPYC).", "r²SCAN Fermi sheets at 295 K, with their orbits in a magnetic field, in our DFT code, in which at least one calculation stopped for want of memory: 182 s on 16 vCPUs (AMD EPYC).", "r²SCAN Fermi sheets at 295 K, with their orbits in a magnetic field, in our DFT code (9 atoms): 114 s on 16 vCPUs (Intel Xeon).", "r²SCAN Fermi sheets at 0 K, with their orbits in a magnetic field, in our DFT code, 2 runs (9 atoms): 123 to 199 s each on 16 vCPUs (Intel Xeon).", "PBEsol Fermi sheets at 295 K, with their orbits in a magnetic field, in our DFT code, in which at least one calculation stopped for want of memory: 160 s on 16 vCPUs (AMD EPYC).", "PBEsol Fermi sheets at 295 K, with their orbits in a magnetic field, in our DFT code (9 atoms): 75 s on 16 vCPUs (Intel Xeon).", "LAK Fermi sheets at 295 K, with their orbits in a magnetic field, in our DFT code, in which at least one calculation stopped for want of memory: 220 s on 16 vCPUs (Intel Xeon).", "LAK Fermi sheets at 295 K, with their orbits in a magnetic field, in our DFT code (9 atoms): 110 s on 16 vCPUs (Intel Xeon).", "HSE06 Fermi sheets at 295 K, with their orbits in a magnetic field, in our DFT code, in which at least one calculation stopped for want of memory: 1,143 s on 16 vCPUs (Intel Xeon).", "HSE06 Fermi sheets at 295 K, with their orbits in a magnetic field, in our DFT code (9 atoms): 68 s on 16 vCPUs (AMD EPYC).", "r²SCAN with spin–orbit coupling Fermi sheets at 295 K, with their orbits in a magnetic field, in our DFT code, in which at least one calculation stopped for want of memory: 1,056 s on 16 vCPUs (Intel Xeon).", "r²SCAN with spin–orbit coupling Fermi sheets at 295 K, with their orbits in a magnetic field, in our DFT code (9 atoms): 699 s on 16 vCPUs (Intel Xeon).", "r²SCAN Fermi sheets at 295 K, for the sum over their triangles, in our DFT code (9 atoms): 402 s on 16 vCPUs (AMD EPYC).", "PBEsol Fermi sheets at 295 K, for the sum over their triangles, in our DFT code (9 atoms): 58 s on 16 vCPUs (AMD EPYC).", "LAK Fermi sheets at 295 K, for the sum over their triangles, in our DFT code, 2 runs (9 atoms): 124 to 410 s each on 16 vCPUs (AMD EPYC, Intel Xeon).", "HSE06 Fermi sheets at 295 K, for the sum over their triangles, in our DFT code (9 atoms): 733 s on 16 vCPUs (Intel Xeon).", "r²SCAN with spin–orbit coupling Fermi sheets at 295 K, for the sum over their triangles, in our DFT code (9 atoms): 1,247 s on 16 vCPUs (Intel Xeon)."]}